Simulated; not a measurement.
{"title": "Selective deposition: binding and first reactions of EtOH [ethanol] on Si(100)-(2×1), with one H on each dimer atom", "notation": "A star marks what is bound to the surface.", "series": [{"series": "Selective deposition: EtOH [ethanol] on each surface", "what_changes": "the surface"}, {"series": "Selective deposition: each inhibitor on Si(100)-(2×1), with one H on each dimer atom", "what_changes": "the inhibitor"}], "method": {"slab": "The slab was cut from the bulk crystal, with 7 atomic layers and an H-capped back. The lowest 2 layers and their H are held. For this record DFT relaxed all but the 32 held atoms of the slab's 80 (Si₅₆H₂₄), in a periodic cell of 10.87 by 10.87 Å at 90° (1.18 nm²) that is 30 Å high.", "dft": "Plane-wave PAW DFT, with a cutoff of 540 eV (around which the plane waves fade out), a 2×2 mesh of k-points shifted from Γ by 0.5 and 0.5 of a step, Gaussian smearing of 0.01 eV and a dipole correction. Each gas is one molecule in a box, at the same cutoff. Structures were converged on r²SCAN+rVV10's own forces, to 0.03 eV/Å unless a doubt says otherwise, by our optimiser, in which a learned potential only chooses the next point. Each energy is then a single point with a search for lower electronic states, magnetic ones included. The values in HSE06-D3(BJ), optB88-vdW, rev-vdW-DF2 and ωB97M-V are such single points on r²SCAN+rVV10's structures, and not those methods' own minima or saddles.", "search_for_poses": "Poses of the whole molecule were proposed by the learned potential PET-MAD-S 1.6.0 and another learned potential, from 240 starts and by brief heating. DFT relaxed 6 of the lowest. The bound state is the lowest that stayed whole, of those and of the reactions' own starts, and a lower one may exist.", "search_for_reactions": "The sorts of reaction were chosen by rule, from the molecule's groups and the face's sites. Each was searched with the potential PET-MAD (PET-MAD-S 1.6, learned from r²SCAN without spin), with D3(BJ) added, from many docked starts at a few sites of each kind and from the lowest poses, by climbing from half-made bonds and by driving them. A second search with a learned potential proposed further paths. DFT followed the likeliest paths of the likeliest sorts, going by their tops and by how firmly their products are held. A product is its own path's, and a lower one may lie at another site. A saddle has a negative curvature in DFT, and was followed down on both sides. No barrier was searched for between the gas, the bound state and a path's own start. A lower path, or another reaction altogether, may exist.", "warnings": "The optimiser's points go through the program's interface for dynamics, which can warn of a trajectory's energy whenever the search jumps to an unrelated structure. A real change of electronic state at a given structure shows against its single point, and is then listed as a doubt.", "states": "All of these are r²SCAN+rVV10's, unless a key names another method. An atom's number is its place in the cell, and a bonded neighbour is any atom within about 1.3 times the sum of the covalent radii, which at a saddle can be a mere contact. Energies count from the surface before the step, with any arriving gas far away. An imaginary wavenumber is from DFT's curvature along a direction that the optimiser's model gave, so its size is a lower limit. Bader's charges are left out where their basins were doubtful, and on a slab with covalent bonds between like atoms, where their signs can mislead. Löwdin's are on another scale, and are too positive by the electrons that their orbitals miss, as their mean shows. A slab's gap and edges are those of the whole thin slab at its k-points, surface states and underside included, so they aren't the material's own. Those points omit Γ, so they can overstate even the slab's gap, and serve only to compare states. Where a molecule has no bound empty level, its LUMO is a state of its box. The dipole is the whole cell's, and is positive where its positive end is on top. Lists of vibrations hold the other atoms still, and so can give a smaller imaginary one. Positions are those of the molecule and the atoms that hold it, with the vacuum along +z."}, "known_errors": ["This method's transition states missed our check against measurements: r²SCAN+rVV10 put 18 of 19, mostly of small molecules on silicon and metals, lower against the gas than experiments do, and was off by 0.38 eV on average (76% of their mean size, or 3.7 decades in a rate at 250 °C), and rev-vdW-DF2 by 0.30 eV (59%). A second check judged r²SCAN+rVV10's mean errors by pass marks that we fixed beforehand. Its measurements are mostly of small molecules, and its desorptions mostly of weakly bound ones, near 200 K. The 55 free-energy barriers to desorption from metals were 22% off, mostly too high, which passes, but is no better than guessing one value for all (rev-vdW-DF2 was 30% off, mostly too low, and misses). Without Au and Ag r²SCAN+rVV10's error is 32%, which would miss. The 31 on bare oxides and graphite were 18% off, which passes (rev-vdW-DF2 was 29% off, and misses). The 20 prefactors of desorption were 1.5 decades off, mostly too high, which only just passes, but is no better than guessing one value for all. The 16 free-energy barriers to a first reaction on metals were 26% off, mostly too low, which misses (rev-vdW-DF2 was 26% off, mostly too low, and misses). The 14 free-energy barriers to a layer's decomposition on metals were 51% off, mostly too high, which misses, and is no better than guessing one value for all (rev-vdW-DF2 was 50% off, and misses). The worst was four times too high, in a perfect layer that left its fragments no free site, and 3 more layers gave no value. The 10 chances that a precursor reacts at a collision were 4.2 decades off, too high in 8, which misses, and is no better than guessing one value for all (rev-vdW-DF2 was 4.0 decades off, too high in 8, and misses). About half of those references are our estimates from the dose that saturates a face, whereas the calculation is for its best site. The 12 chances that H₂ or CH₄ reacts at a collision with a metal were 1.6 decades off, too high in 12, which passes (rev-vdW-DF2 was 1.0 decades off, too high in 10, and passes). The 43 full layers' densities were 27% off, which misses. On metals the outcome was right for 42 of 43 molecules that react on heating, and 18 of 27 that leave whole, which misses. Another 5 of its slowest cases hadn't ended. No rate was checked for a precursor of Mo, Ru or Hf, on a native oxide, or for any precursor on a layer.", "In r²SCAN+rVV10, 39 bound states moved by 0.02 eV on average (1% of the binding), and by 0.2 eV at most. The tops of 34 fastest reactions moved by 0.11 eV (11% of the barrier): four were lower by 0.1 to 0.5 eV, and three were higher, the worst by 0.8 and 1.2 eV. Once a slower reaction's top fell by 0.5 eV, which made it the fastest. Both searches share their potentials and their rules for sites, so they can miss the same path.", "Outside the rates, energies are electronic ones, extrapolated to no smearing, with no zero-point, thermal or entropy terms and no spin–orbit coupling. They hold for this slab and coverage, and the slab's size wasn't varied for this case.", "The face is one ideal slab, without steps, defects or impurities other than any that its description names, and it carries one such molecule in each cell.", "These are calculated steps on ideal slabs, and no forecast of whether or where a film grows, even where the methods agree. A rule that we built on such steps called 22 of 50 published cases of selective deposition rightly (44%), where always saying “no selectivity” gets 25.", "Our H-terminated Si(100) is taken to keep all its H, but a dimer's loss of H₂ costs only 2.2 eV on average in r²SCAN+rVV10. So a hot face has some bare dimers, whose reactions are left out, and can outweigh those that are given."], "doubts": ["This is the flat monohydride, whereas a wafer that was last cleaned in HF is rougher and richer in H."], "binding": {"value": {"quantity": "adsorption energy, which is negative where it binds. With its sign turned it's the barrier to desorption, if none lies in the way of adsorption", "eV": {"r²SCAN+rVV10": -0.33, "HSE06-D3(BJ)": -0.33, "optB88-vdW": -0.39, "rev-vdW-DF2": -0.3, "ωB97M-V": -0.39}, "agreement": "The slab's 5 methods with dispersion agree on the sign, and span 0.09 eV, or 27% of r²SCAN+rVV10's value."}, "relaxed_poses_above_the_lowest_in_r²SCAN+rVV10_eV": "0.00, 0.00, 0.00, 0.00, 0.03, 0.03. These are the relaxations' own energies, before any search for a lower magnetic state.", "held_by": "no bond or hydrogen bond, going by distances", "shortest_distances_Å": {"its O to the face's Si": 3.26}, "states": {"the surface alone": {"bonded_neighbours_Å": {"Si45": "Si38 2.35, Si53 2.36, Si54 2.36, Si33 2.38", "Si48": "Si36 2.35, Si49 2.36, Si56 2.36, Si33 2.38"}, "loewdin_charges_e": {"Si45": 0.02, "Si48": 0.02, "mean of all atoms": 0.04}, "gap_eV": {"r²SCAN+rVV10": 1.69, "HSE06-D3(BJ)": 2.12}, "band_edges_from_the_vacuum_eV": {"r²SCAN+rVV10": {"highest_filled": -5.24, "lowest_empty": -3.56}, "HSE06-D3(BJ)": {"highest_filled": -5.49, "lowest_empty": -3.37}}, "dipole_e_Å": 0.04}, "the free molecule": {"bonded_neighbours_Å": {"O83": "H89 0.96, C82 1.43"}, "loewdin_charges_e": {"O83": -0.56, "mean of all atoms": 0.04}, "homo_lumo_gap_eV": {"r²SCAN+rVV10": 6.35, "HSE06-D3(BJ)": 6.97}}, "the bound molecule": {"bonded_neighbours_Å": {"Si45": "Si53 2.35, Si54 2.35, Si38 2.35, Si33 2.38", "Si48": "Si56 2.35, Si36 2.35, Si49 2.36, Si33 2.38", "O83": "H89 0.96, C82 1.43"}, "loewdin_charges_e": {"Si45": 0.04, "Si48": 0.04, "O83": -0.53, "mean of all atoms": 0.04}, "gap_eV": {"r²SCAN+rVV10": 1.68, "HSE06-D3(BJ)": 2.11}, "dipole_e_Å": 0.29}}, "vibrations": {"method": "r²SCAN+rVV10, harmonic, with imaginary wavenumbers written as negative", "moving_atoms": "C2H6O", "zero_point_energy_less_the_reactants_eV": 0.02, "wavenumbers_per_cm": [3760, 3104, 3092, 3063, 3016, 2981, 1504, 1482, 1481, 1411, 1392, 1367, 1279, 1127, 1066, 1054, 885, 801, 425, 282, 241, 110, 99, 72, 57, 51, 29]}, "positions_Å": "Si33 0.00 5.44 12.50; Si36 2.71 2.72 12.24; Si38 -2.71 8.15 12.24; Si45 -1.44 6.87 13.75; Si48 1.43 4.00 13.75; Si49 3.24 4.92 14.93; Si53 -3.24 5.95 14.95; Si54 -0.51 8.68 14.94; Si56 0.51 2.19 14.95; C81 -0.54 6.17 18.58; C82 -0.29 5.00 17.66; O83 -0.05 5.41 16.31; H84 -1.39 6.77 18.23; H85 0.34 6.82 18.63; H86 -0.75 5.82 19.60; H87 0.54 4.39 18.02; H88 -1.17 4.36 17.60; H89 0.76 5.95 16.32"}, "reactions": [{"sort": "scission of its O–H bond", "equation": "EtOH → OEt* + H*, by O–H scission, opening one of the face's Si–Si bonds", "reacting_bonds": {"where_the_path's_search_began": "with the molecule's H brought to a SiH bonded to three Si, and its O to a SiH bonded to three Si, across the bond between those", "bonds_to_form": ["H89–Si49", "O83–Si52"], "bonds_to_break": ["O83–H89", "Si49–Si52"]}, "outcome": "One saddle was found on the path.", "values": [{"quantity": "barrier, from the bound molecule to the highest saddle", "eV": {"r²SCAN+rVV10": 1.15, "HSE06-D3(BJ)": 1.13, "optB88-vdW": 1.1, "rev-vdW-DF2": 1.07, "ωB97M-V": 1.24}, "agreement": "The slab's 5 methods with dispersion span 0.17 eV, or 15% of r²SCAN+rVV10's value."}, {"quantity": "energy of the highest saddle, from the reactants apart", "eV": {"r²SCAN+rVV10": 0.82, "HSE06-D3(BJ)": 0.8, "optB88-vdW": 0.71, "rev-vdW-DF2": 0.77, "ωB97M-V": 0.86}, "agreement": "The slab's 5 methods with dispersion agree on the sign, and span 0.15 eV, or 18% of r²SCAN+rVV10's value."}, {"quantity": "reaction energy with all the products on the surface, from the reactants apart", "eV": {"r²SCAN+rVV10": -0.92, "HSE06-D3(BJ)": -0.84, "optB88-vdW": -1.07, "rev-vdW-DF2": -0.88, "ωB97M-V": -1.02}, "agreement": "The slab's 5 methods with dispersion agree on the sign, and span 0.23 eV, or 25% of r²SCAN+rVV10's value."}], "states": [{"state": "the path's start", "is": "a minimum", "energy_eV": -0.27, "lengths_Å": {"H89–Si49": 3.47, "O83–Si52": 3.28, "O83–H89": 0.96, "Si49–Si52": 2.41}, "bonded_neighbours_Å": {"Si49": "H73 1.49, Si41 2.35, Si48 2.36, Si52 2.41", "Si52": "H76 1.49, Si44 2.35, Si43 2.36, Si49 2.41", "O83": "H89 0.96, C82 1.43", "H89": "O83 0.96"}, "loewdin_charges_e": {"Si49": 0.16, "Si52": 0.17, "O83": -0.53, "H89": 0.41, "mean of all atoms": 0.04}, "gap_eV": {"r²SCAN+rVV10": 1.69, "HSE06-D3(BJ)": 2.12}, "dipole_e_Å": 0.42}, {"state": "the saddle", "is": "a saddle", "energy_eV": 0.82, "lengths_Å": {"H89–Si49": 2.32, "O83–Si52": 1.85, "O83–H89": 1.0, "Si49–Si52": 3.04}, "angles_deg": {"O83–H89–Si49": 129, "Si52–Si49–H89": 50, "H89–O83–Si52": 107, "Si49–Si52–O83": 73}, "imaginary_wavenumber_per_cm": 178, "bonded_neighbours_Å": {"Si49": "H73 1.51, Si41 2.34, Si48 2.35", "Si52": "H76 1.51, O83 1.85, Si43 2.33, Si44 2.35", "O83": "H89 1.00, C82 1.47, Si52 1.85", "H89": "O83 1.00"}, "loewdin_charges_e": {"Si49": -0.15, "Si52": 0.46, "O83": -0.45, "H89": 0.39, "mean of all atoms": 0.04}, "gap_eV": {"r²SCAN+rVV10": 1.69, "HSE06-D3(BJ)": 2.12}, "dipole_e_Å": 0.71}, {"state": "the path's end", "is": "a minimum", "energy_eV": -0.92, "lengths_Å": {"H89–Si49": 1.48, "O83–Si52": 1.65, "O83–H89": 2.44, "Si49–Si52": 4.21}, "bonded_neighbours_Å": {"Si49": "H89 1.48, H73 1.49, Si48 2.35, Si41 2.35", "Si52": "H76 1.50, O83 1.65, Si44 2.35, Si43 2.36", "O83": "C82 1.43, Si52 1.65", "H89": "Si49 1.48"}, "loewdin_charges_e": {"Si49": 0.26, "Si52": 0.71, "O83": -0.58, "H89": -0.04, "mean of all atoms": 0.04}, "gap_eV": {"r²SCAN+rVV10": 1.71, "HSE06-D3(BJ)": 2.15}, "dipole_e_Å": 0.25}], "vibrations_at_its_top": {"method": "r²SCAN+rVV10, harmonic, with imaginary wavenumbers written as negative", "moving_atoms": "C2H8OSi2", "zero_point_energy_less_the_reactants_eV": -0.0, "wavenumbers_per_cm": [3143, 3138, 3113, 3107, 3071, 3029, 2037, 2029, 1491, 1480, 1477, 1406, 1375, 1315, 1202, 1114, 1067, 995, 915, 804, 791, 694, 611, 565, 496, 432, 416, 369, 335, 325, 309, 246, 175, 152, 94, 75, 52, 33, -190]}, "positions_Å": {"the saddle": "Si41 4.12 6.71 13.75; Si43 3.98 1.41 13.69; Si44 6.73 4.16 13.72; Si48 1.45 4.04 13.75; Si49 3.20 4.97 15.01; Si52 5.32 2.79 15.00; H73 2.55 5.61 16.23; H76 6.31 1.79 15.56; C81 6.77 3.49 18.21; C82 5.52 2.67 18.00; O83 4.82 3.07 16.77; H84 6.54 4.55 18.29; H85 7.47 3.35 17.38; H86 7.26 3.17 19.13; H87 5.74 1.61 17.86; H88 4.79 2.78 18.80; H89 4.25 3.88 16.78", "the path's end": "Si41 4.12 6.76 13.73; Si43 4.03 1.40 13.74; Si44 6.76 4.13 13.73; Si48 1.39 4.03 13.73; Si49 2.63 5.52 15.06; Si52 5.62 2.55 15.04; H73 1.66 6.49 15.65; H76 6.64 1.50 15.36; C81 6.53 2.80 18.37; C82 5.21 2.46 17.71; O83 5.08 3.17 16.47; H84 6.61 3.88 18.53; H85 7.37 2.48 17.75; H86 6.61 2.30 19.33; H87 5.13 1.38 17.53; H88 4.37 2.77 18.33; H89 3.32 4.83 16.19"}}, {"sort": "coupling of its O–H with the face's Si–H, which frees H₂", "equation": "Si–H* + EtOH → Si–OEt* + H₂", "reacting_bonds": {"where_the_path's_search_began": "at a SiH bonded to three Si, with that group's own hydrogen", "bonds_to_form": ["H79–H89", "O83–Si55"], "bonds_to_break": ["Si55–H79", "O83–H89"]}, "outcome": "One saddle was found on the path.", "values": [{"quantity": "barrier, from the bound molecule to the highest saddle", "eV": {"r²SCAN+rVV10": 1.42, "HSE06-D3(BJ)": 1.47, "optB88-vdW": 1.42, "rev-vdW-DF2": 1.35, "ωB97M-V": 1.62}, "agreement": "The slab's 5 methods with dispersion span 0.27 eV, or 19% of r²SCAN+rVV10's value."}, {"quantity": "energy of the highest saddle, from the reactants apart", "eV": {"r²SCAN+rVV10": 1.09, "HSE06-D3(BJ)": 1.14, "optB88-vdW": 1.03, "rev-vdW-DF2": 1.05, "ωB97M-V": 1.23}, "agreement": "The slab's 5 methods with dispersion agree on the sign, and span 0.20 eV, or 18% of r²SCAN+rVV10's value."}, {"quantity": "reaction energy with all the products on the surface, from the reactants apart", "eV": {"r²SCAN+rVV10": -0.86, "HSE06-D3(BJ)": -0.79, "optB88-vdW": -1.0, "rev-vdW-DF2": -0.87, "ωB97M-V": -0.87}, "agreement": "The slab's 5 methods with dispersion agree on the sign, and span 0.21 eV, or 24% of r²SCAN+rVV10's value."}, {"quantity": "reaction energy with the by-product in the gas, from the reactants apart", "eV": {"r²SCAN+rVV10": -0.81, "HSE06-D3(BJ)": -0.71, "optB88-vdW": -0.92, "rev-vdW-DF2": -0.81, "ωB97M-V": -0.79}, "agreement": "The slab's 5 methods with dispersion agree on the sign, and span 0.21 eV, or 26% of r²SCAN+rVV10's value."}, {"quantity": "desorption energy of the by-product, which includes the surface's relaxation afterwards, with no barrier searched for", "eV": {"r²SCAN+rVV10": 0.05, "HSE06-D3(BJ)": 0.08, "optB88-vdW": 0.08, "rev-vdW-DF2": 0.06, "ωB97M-V": 0.08}, "agreement": "The slab's 5 methods with dispersion agree on the sign, and span 0.03 eV, about a value near zero."}], "states": [{"state": "the saddle", "is": "a saddle", "energy_eV": 1.09, "lengths_Å": {"H79–H89": 1.16, "O83–Si55": 1.86, "Si55–H79": 1.79, "O83–H89": 1.12}, "angles_deg": {"Si55–H79–H89": 79, "O83–H89–H79": 134, "H79–Si55–O83": 70, "H89–O83–Si55": 77}, "imaginary_wavenumber_per_cm": 1093, "bonded_neighbours_Å": {"Si55": "H79 1.79, O83 1.86, Si47 2.37, Si54 2.39, Si42 2.43", "H79": "Si55 1.79", "O83": "H89 1.12, C82 1.46, Si55 1.86", "H89": "O83 1.12"}, "loewdin_charges_e": {"Si55": 0.45, "H79": -0.22, "O83": -0.49, "H89": 0.32, "mean of all atoms": 0.04}, "gap_eV": {"r²SCAN+rVV10": 1.66, "HSE06-D3(BJ)": 2.08}, "dipole_e_Å": 0.31}, {"state": "the path's end", "is": "a minimum", "energy_eV": -0.86, "lengths_Å": {"H79–H89": 0.74, "O83–Si55": 1.66, "Si55–H79": 4.11, "O83–H89": 2.62}, "bonded_neighbours_Å": {"Si55": "O83 1.66, Si42 2.37, Si47 2.37, Si54 2.40", "H79": "H89 0.74", "O83": "C82 1.43, Si55 1.66", "H89": "H79 0.74"}, "loewdin_charges_e": {"Si55": 0.61, "H79": 0.03, "O83": -0.57, "H89": 0.03, "mean of all atoms": 0.04}, "gap_eV": {"r²SCAN+rVV10": 1.64, "HSE06-D3(BJ)": 2.08}, "dipole_e_Å": 0.1}, {"state": "the surface after the step", "is": "a minimum", "lengths_Å": {"O83–Si55": 1.65}, "bonded_neighbours_Å": {"Si55": "O83 1.65, Si42 2.37, Si47 2.37, Si54 2.40", "O83": "C82 1.43, Si55 1.65"}, "loewdin_charges_e": {"Si55": 0.61, "O83": -0.57, "mean of all atoms": 0.04}, "gap_eV": {"r²SCAN+rVV10": 1.64, "HSE06-D3(BJ)": 2.08}, "band_edges_from_the_vacuum_eV": {"r²SCAN+rVV10": {"highest_filled": -5.13, "lowest_empty": -3.48}, "HSE06-D3(BJ)": {"highest_filled": -5.39, "lowest_empty": -3.31}}, "dipole_e_Å": 0.1}]}], "rates": {"about": "Rates are by transition-state theory, from each named method's energies on r²SCAN+rVV10's structures, with a value for each temperature. The spread is the range of the methods' logarithms. rev-vdW-DF2 and optB88-vdW are close kin, so their agreement shows little. Gases are ideal, with their translation, rigid rotation, symmetry number and spin. Calculated vibrations are r²SCAN+rVV10's harmonic ones, of the whole molecule and of the surface's light atoms that it engages. A small imaginary one counts as real, and any under 50 cm⁻¹ is raised to that. Estimated vibrations come from a rule of ours, which turns a gas's rigid motions into soft vibrations and is fitted to calculated ones, so their prefactors are only typical ones. On 919 calculated states, most of them outside that fit, it misses the free energy's thermal part by 12% on average (about 13-fold in a rate at 280 °C), and by far more with bulky ligands, so it's shifted to match a like calculated state where there is one. Every site is taken to cover 0.2 nm², to match the calculated one, to ignore its neighbours and to trap each molecule that strikes it while it's empty. Desorption follows from that by detailed balance. “At once” marks a constant over kT/h, about 10¹³ s⁻¹, where this theory fails and no spread is given. A reaction's rate is how fast an unreacted site is converted for good, if that were its only reaction. A product can fall back until its by-product leaves, or until a further step uses it up, which is assumed to take a second. Only the time that a site spends unreacted is counted, so a rate can exceed that step's. The rate includes the wait for a molecule, so it can't exceed the collisions, and methods that all reach that limit may still differ on the barrier. Tunnelling, other conformers and a weakly bound molecule's free gliding are left out, so the spread isn't the whole error. These are single steps on an ideal face, and not rates of growth.", "celsius": [150, 250, 350, 450], "gas_pressure_Pa": 10, "log10_collisions_with_a_site_per_second": [4.6, 4.5, 4.5, 4.5], "the_whole_molecule": {"vibrations": "calculated", "entropy_of_adsorption_J_per_mol_K_at_250_C_and_1_bar": -136, "desorption": {"log10_rate_constant_per_second": {"r²SCAN+rVV10": [12.8, "at once", "at once", "at once"], "rev-vdW-DF2": ["at once", "at once", "at once", "at once"], "optB88-vdW": [12.0, 12.7, 13.1, "at once"], "HSE06-D3(BJ)": [12.7, "at once", "at once", "at once"], "ωB97M-V": [12.0, 12.7, "at once", "at once"]}}, "log10_share_of_sites_taken_if_it_did_not_react": {"r²SCAN+rVV10": [-8.2, -8.8, -9.1, -9.4], "rev-vdW-DF2": [-8.5, -9.0, -9.3, -9.5], "optB88-vdW": [-7.4, -8.1, -8.6, -8.9], "HSE06-D3(BJ)": [-8.2, -8.7, -9.1, -9.3], "ωB97M-V": [-7.5, -8.2, -8.6, -8.9], "spread": [1.1, 0.9, 0.7, 0.6]}}, "reactions": [{"equation": "EtOH → OEt* + H*, by O–H scission, opening one of the face's Si–Si bonds", "vibrations": "calculated", "over_its_transition_state_from_the_bound_molecule": {"log10_prefactor_per_second_at_250_C": 11.6, "arrhenius_activation_energy_eV_at_250_C": {"r²SCAN+rVV10": 1.11, "rev-vdW-DF2": 1.04, "optB88-vdW": 1.06, "HSE06-D3(BJ)": 1.1, "ωB97M-V": 1.21}, "log10_rate_constant_per_second": {"r²SCAN+rVV10": [-1.6, 1.0, 2.7, 3.9], "rev-vdW-DF2": [-0.7, 1.6, 3.2, 4.4], "optB88-vdW": [-1.0, 1.4, 3.0, 4.2], "HSE06-D3(BJ)": [-1.4, 1.1, 2.8, 4.0], "ωB97M-V": [-2.8, 0.0, 1.9, 3.2], "spread": [2.1, 1.6, 1.3, 1.2]}}, "log10_reverse_rate_constant_per_second": {"r²SCAN+rVV10": [-8.6, -4.6, -1.8, 0.2], "rev-vdW-DF2": [-7.6, -3.7, -1.1, 0.8], "optB88-vdW": [-9.1, -4.9, -2.1, -0.1], "HSE06-D3(BJ)": [-7.5, -3.6, -1.0, 0.9], "ωB97M-V": [-10.3, -6.0, -3.0, -0.8], "spread": [2.8, 2.4, 2.0, 1.7]}, "log10_chance_that_a_colliding_molecule_reacts_before_it_leaves": {"r²SCAN+rVV10": [-14.3, -12.3, -10.9, -10.3], "rev-vdW-DF2": [-13.8, -11.9, -10.6, -10.4], "optB88-vdW": [-13.0, -11.3, -10.0, -9.4], "HSE06-D3(BJ)": [-14.1, -12.2, -10.9, -10.7], "ωB97M-V": [-14.8, -12.7, -11.3, -10.2], "spread": [1.8, 1.4, 1.3, 1.3]}, "log10_rate_per_site_per_second_if_it_were_the_only_reaction": {"r²SCAN+rVV10": [-9.7, -7.8, -6.4, -5.9], "rev-vdW-DF2": [-9.2, -7.3, -6.1, -6.0], "optB88-vdW": [-8.4, -6.7, -5.6, -4.9], "HSE06-D3(BJ)": [-9.6, -7.7, -6.4, -6.3], "ωB97M-V": [-10.2, -8.2, -6.8, -5.8], "spread": [1.8, 1.5, 1.2, 1.4]}}, {"equation": "Si–H* + EtOH → Si–OEt* + H₂", "vibrations": "calculated and estimated", "over_its_transition_state_from_the_bound_molecule": {"log10_prefactor_per_second_at_250_C": 11.7, "log10_rate_constant_per_second": {"r²SCAN+rVV10": [-3.7, -0.7, 1.2, 2.7], "rev-vdW-DF2": [-2.9, -0.1, 1.8, 3.1], "optB88-vdW": [-3.7, -0.8, 1.2, 2.7], "HSE06-D3(BJ)": [-4.3, -1.3, 0.8, 2.3], "ωB97M-V": [-6.1, -2.7, -0.4, 1.3], "spread": [3.2, 2.6, 2.2, 1.8]}}, "log10_rate_per_site_per_second_if_it_were_the_only_reaction": {"r²SCAN+rVV10": [-11.9, -9.5, -7.9, -6.7], "rev-vdW-DF2": [-11.4, -9.1, -7.6, -6.4], "optB88-vdW": [-11.1, -8.9, -7.4, -6.2], "HSE06-D3(BJ)": [-12.5, -10.0, -8.3, -7.0], "ωB97M-V": [-13.5, -10.8, -9.0, -7.6], "spread": [2.4, 1.9, 1.6, 1.4]}}]}, "run_times": ["placing of the adsorbate's starts, by geometry alone: 2 s on 4 vCPUs (AMD EPYC).", "relaxations with a learned potential, and not DFT, 2 runs (89 atoms): 2 to 23 s each on one shared H100.", "anneals by molecular dynamics, and relaxations with a learned potential, and not DFT, 3 runs (87 to 89 atoms): 34 to 62 s each on one shared H100.", "search for poses with the learned potential PET-MAD-S 1.6.0 and D3 (89 atoms): 859 s on 16 vCPUs (AMD EPYC).", "r²SCAN+rVV10 relaxation, with the learned potential PET-MAD choosing the steps, 12 runs (80 to 89 atoms): 31 to 72 s each on 16 vCPUs (AMD EPYC, Intel Xeon).", "r²SCAN+rVV10 single point, with a search for lower electronic states, 13 runs (80 to 89 atoms): 40 to 76 s each on 16 vCPUs (AMD EPYC).", "r²SCAN+rVV10 relaxation of a molecule in the DFT code, with the learned potential PET-MAD choosing the steps, 2 runs (2 to 9 atoms): 25 to 29 s each on 8 vCPUs (AMD EPYC, Intel Xeon).", "r²SCAN+rVV10 single point of a molecule in the DFT code, with a search for lower electronic states, 2 runs (2 to 9 atoms): 20 to 51 s each on 8 vCPUs (AMD EPYC, Intel Xeon).", "search for the step's paths with the learned potential PET-MAD and D3(BJ), 2 runs (89 atoms): 1,028 to 1,639 s each on 16 vCPUs (AMD EPYC).", "first guesses at the step's saddles with the learned potential PET-MAD and D3(BJ), 2 runs (89 atoms): 251 to 257 s each on 16 vCPUs (AMD EPYC).", "searches for saddles and their ends with a learned potential, and not DFT, 6 runs (89 atoms): 18 to 113 s each on one shared H100.", "turning groups about their bonds, with no energies, 2 runs: 2 s each on 4 vCPUs (AMD EPYC, Intel Xeon).", "checks of the proposed structures with the learned potential PET-MAD and D3(BJ), 2 runs (89 atoms): 35 to 43 s each on 8 vCPUs (AMD EPYC).", "r²SCAN+rVV10 search for saddles and their ends in the DFT code, with the learned potential PET-MAD choosing the steps, 2 runs (89 atoms): 571 to 1,319 s each on 32 vCPUs (AMD EPYC, Intel Xeon).", "rev-vdW-DF2 single point of a molecule in the DFT code, with a search for lower electronic states, 2 runs (2 to 9 atoms): 15 to 24 s each on 8 vCPUs (AMD EPYC, Intel Xeon).", "optB88-vdW single point of a molecule in the DFT code, with a search for lower electronic states, 2 runs (2 to 9 atoms): 16 to 24 s each on 8 vCPUs (AMD EPYC, Intel Xeon).", "HSE06-D3(BJ) single point of a molecule in the DFT code, with a search for lower electronic states, 2 runs (2 to 9 atoms): 12 to 18 s each on 8 vCPUs (AMD EPYC).", "ωB97M-V single point of a molecule in the DFT code, with a search for lower electronic states, 2 runs (2 to 9 atoms): 54 to 65 s each on 8 vCPUs (AMD EPYC, Intel Xeon).", "rev-vdW-DF2 single point, with a search for lower electronic states, 2 runs (80 to 89 atoms): 41 to 44 s each on 16 vCPUs (AMD EPYC).", "optB88-vdW single point, with a search for lower electronic states, 2 runs (80 to 89 atoms): 34 to 42 s each on 16 vCPUs (AMD EPYC).", "HSE06-D3(BJ) single point, with a search for lower electronic states, 2 runs (80 to 89 atoms): 20 to 25 s each on one H200.", "ωB97M-V single point, with a search for lower electronic states, 2 runs (80 to 89 atoms): 41 to 55 s each on one H200.", "rev-vdW-DF2 single points on 3 structures in the DFT code, with a search for lower electronic states (89 atoms): 448 s on 16 vCPUs (Intel Xeon).", "optB88-vdW single points on 3 structures in the DFT code, with a search for lower electronic states (89 atoms): 445 s on 16 vCPUs (Intel Xeon).", "HSE06-D3(BJ) single points on 3 structures in the DFT code, with a search for lower electronic states (89 atoms): 59 s on one H100.", "ωB97M-V single points on 3 structures in the DFT code, with a search for lower electronic states (89 atoms): 126 s on one H100.", "rev-vdW-DF2 single points on 4 structures in the DFT code, with a search for lower electronic states (89 atoms): 252 s on 16 vCPUs (AMD EPYC).", "optB88-vdW single points on 4 structures in the DFT code, with a search for lower electronic states (89 atoms): 795 s on 16 vCPUs (Intel Xeon).", "HSE06-D3(BJ) single points on 4 structures in the DFT code, with a search for lower electronic states (89 atoms): 63 s on one H100.", "ωB97M-V single points on 4 structures in the DFT code, with a search for lower electronic states (89 atoms): 183 s on one H100.", "r²SCAN+rVV10 force constants by finite differences in the DFT code, 10 runs (80 to 89 atoms): 167 to 1,251 s each on 16 vCPUs (AMD EPYC, Intel Xeon).", "r²SCAN+rVV10 force constants by finite differences in the DFT code (9 atoms): 192 s on 8 vCPUs (AMD EPYC)."]}